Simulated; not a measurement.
{"material": "amorphous Tb₀.₆Sc₀.₄O₁.₅ on 4H-SiC", "family": "amorphous insulators on GaN and silicon carbide", "design": {"channel": "4H-SiC", "host": "Tb", "guest": "Sc", "share": 0.4, "nitrogen": 0}, "what": "one cell of amorphous Tb₀.₆Sc₀.₄O₁.₅", "formula": "Sc16Tb24O60", "method": "Quenched from the melt with the learned potential PET-MAD, which also gave the vibrations, and relaxed with its cell in r²SCAN (our DFT code). The gap with vibrations is from one snapshot, so its difference from the gap at rest is noisy. A gap is at Γ. It passes over one filled level for every 20 anions, and up to as many empty ones that are spread over fewer than ten atoms. The optical permittivity is from r²SCAN in VASP.", "check_against_measurements": {"summary": "Barriers for holes were compared with 18 photoemission values from three groups, mostly of simple oxides on GaN. A change of insulator within one group's values was 0.63 eV off, against 1.03 eV for predicting no change, but among the metal oxides alone it was hardly better than predicting no change. Barriers for electrons failed the same check (1.6 eV off, no better than no change), and oxynitrides, the interface's own dipole and the other properties are unchecked.", "properties": {"barrier for holes": {"bar": "missed, with an error in a change of 0.63 eV, where 0.5 was allowed and predicting no change gives 1.03", "least_change_taken_as_resolved": "0.65 eV"}}, "failed": {"barrier for electrons": "an error in a change of 1.63 eV, against a bar of 0.50 and 1.60 for predicting no change"}}, "known_limit": "Against 12 measured cases on GaN and SiC, ten of this method's conduction edges were within about 0.8 eV, as often high as low. MgO's was about 3 eV too low, and that of an oxide of Al and Ti 1.5 eV too high. So a change in the barrier for electrons between insulators was no better than predicting none. Where our DFT code holds a lanthanide's 4f shell in the core, it uses pslibrary's PAW files with an added f projector. That projector was set by agreement with VASP, so a repeat in VASP isn't wholly independent.", "caveats": ["The learned potential treated Tb as Y. DFT has Tb with its 4f shell in the core, so the edges leave out any 4f levels.", "By our own rule, a cell is partly crystallised if its cations' strongest Bragg peak is over half a perfect crystal's. Glassy ones have 0.15 to 0.4 of it, and some lie between.", "The hybrid's gaps of these glasses can miss those of real films by about 2 eV either way. Silica's is 9.9 eV against a measured 8.9 (Afanas'ev and Stesmans, 2000), and MgO's barriers on GaN are 2.3 eV for holes and 0.1 for electrons, against a measured 1.2 and 2.8 (Supardan and colleagues, 2019)."], "quench_ps": 14.1, "partly_crystallised": false, "density_g_cm3": 6.488, "optical_permittivity_zz": 3.987, "gap_ev": {"r2scan": 4.0, "hse06": 5.013, "dielectric_dependent_pbe0": 5.762, "dielectric_dependent_pbe0_with_vibrations": 5.479}, "cations": {"Sc": {"anions_around": 5.812, "median_bond_angstrom": 2.12}, "Tb": {"anions_around": 6.458, "median_bond_angstrom": 2.307}}, "largest_force_left_ev_angstrom": 0.033, "structure_from_learned_potential": {"lattice_angstrom": [[11.298, 0.0, 0.0], [0.0, 11.298, 0.0], [0.0, 0.0, 11.298]], "sites_fractional": [["O", 0.656, 0.587, 0.0014], ["Sc", 0.4369, 0.9048, 0.8933], ["Tb", 0.4833, 0.6476, 0.0492], ["Sc", 0.82, 0.4862, 0.5538], ["O", 0.7071, 0.8211, 0.6099], ["O", 0.3162, 0.0019, 0.7852], ["O", 0.9506, 0.8449, 0.59], ["Sc", 0.0824, 0.7042, 0.5473], ["Sc", 0.0329, 0.5237, 0.7857], ["Tb", 0.2921, 0.6358, 0.8045], ["O", 0.9929, 0.1334, 0.6391], ["O", 0.9421, 0.9843, 0.3577], ["Sc", 0.0128, 0.5888, 0.0462], ["Tb", 0.3507, 0.9007, 0.6062], ["O", 0.1065, 0.6818, 0.1593], ["O", 0.1839, 0.1766, 0.0883], ["O", 0.0619, 0.1115, 0.8855], ["O", 0.6095, 0.1067, 0.127], ["Tb", 0.3035, 0.4713, 0.5691], ["O", 0.3348, 0.9722, 0.0322], ["Tb", 0.5891, 0.9206, 0.1719], ["Sc", 0.2292, 0.0824, 0.9342], ["O", 0.6339, 0.435, 0.2758], ["O", 0.1183, 0.6288, 0.9038], ["O", 0.2195, 0.7529, 0.6486], ["Tb", 0.8301, 0.3525, 0.2386], ["O", 0.4938, 0.2892, 0.8414], ["Tb", 0.0587, 0.3635, 0.4258], ["O", 0.9216, 0.1467, 0.0981], ["Sc", 0.5653, 0.7006, 0.6119], ["O", 0.2351, 0.0263, 0.5083], ["O", 0.8277, 0.759, 0.3772], ["Tb", 0.0487, 0.9969, 0.528], ["O", 0.9829, 0.3603, 0.8366], ["O", 0.7838, 0.1039, 0.8441], ["O", 0.4238, 0.3194, 0.1048], ["O", 0.8111, 0.8627, 0.8552], ["Sc", 0.4745, 0.6783, 0.355], ["O", 0.1994, 0.3984, 0.028], ["O", 0.0691, 0.929, 0.1159], ["O", 0.887, 0.6132, 0.8943], ["Tb", 0.6394, 0.1961, 0.9408], ["Tb", 0.2333, 0.8138, 0.0873], ["O", 0.7055, 0.321, 0.0787], ["Tb", 0.8055, 0.0772, 0.2427], ["O", 0.4486, 0.3439, 0.5868], ["Sc", 0.2615, 0.3144, 0.1842], ["O", 0.3881, 0.5231, 0.3914], ["O", 0.8705, 0.6683, 0.1433], ["Sc", 0.7913, 0.8943, 0.4739], ["O", 0.6127, 0.5972, 0.4522], ["O", 0.3468, 0.7533, 0.9449], ["Tb", 0.8421, 0.7261, 0.719], ["O", 0.6868, 0.3624, 0.5603], ["O", 0.5372, 0.0563, 0.8433], ["O", 0.9406, 0.364, 0.5932], ["O", 0.1546, 0.4284, 0.2668], ["O", 0.1106, 0.771, 0.3865], ["O", 0.2724, 0.228, 0.8339], ["Sc", 0.3531, 0.3648, 0.9418], ["O", 0.7306, 0.0751, 0.5841], ["O", 0.1425, 0.5449, 0.4813], ["O", 0.9308, 0.4304, 0.0816], ["O", 0.7117, 0.2168, 0.3283], ["O", 0.7039, 0.5861, 0.6833], ["Tb", 0.9718, 0.805, 0.2502], ["Tb", 0.7384, 0.6145, 0.2931], ["Tb", 0.7577, 0.7493, 0.006], ["Tb", 0.8223, 0.2276, 0.6776], ["O", 0.9592, 0.6, 0.64], ["Sc", 0.6116, 0.128, 0.4564], ["Tb", 0.5679, 0.4303, 0.7211], ["O", 0.7865, 0.9161, 0.122], ["Sc", 0.5507, 0.4148, 0.4349], ["O", 0.6653, 0.98, 0.3606], ["Sc", 0.3269, 0.1814, 0.4662], ["O", 0.4159, 0.5225, 0.9125], ["O", 0.3535, 0.7094, 0.2077], ["Sc", 0.5698, 0.273, 0.2037], ["Tb", 0.0866, 0.096, 0.2317], ["O", 0.4553, 0.7862, 0.4871], ["Tb", 0.6743, 0.9648, 0.7415], ["O", 0.4621, 0.0875, 0.5751], ["O", 0.1945, 0.4679, 0.7344], ["O", 0.5014, 0.8345, 0.7334], ["O", 0.966, 0.2324, 0.3121], ["O", 0.8724, 0.482, 0.3798], ["O", 0.2063, 0.2926, 0.546], ["Tb", 0.1122, 0.2613, 0.7181], ["O", 0.5693, 0.8291, 0.0023], ["O", 0.2283, 0.1951, 0.3197], ["O", 0.4397, 0.5803, 0.6689], ["Tb", 0.2084, 0.6048, 0.3077], ["Tb", 0.0408, 0.2854, 0.0054], ["Sc", 0.4208, 0.155, 0.7442], ["O", 0.7211, 0.3388, 0.8121], ["Tb", 0.7807, 0.4537, 0.9505], ["O", 0.4831, 0.2407, 0.3689], ["O", 0.5923, 0.7233, 0.2231], ["Tb", 0.9141, 0.0102, 0.9587]]}, "structure_after_r2scan": {"lattice_angstrom": [[11.182, 0.487, -0.162], [0.487, 11.387, 0.344], [-0.162, 0.344, 11.076]], "sites_fractional": [["O", 0.6707, 0.6007, 0.9881], ["Sc", 0.4477, 0.9056, 0.8867], ["Tb", 0.5044, 0.574, 0.0695], ["Sc", 0.7918, 0.4688, 0.5579], ["O", 0.7083, 0.8073, 0.6102], ["O", 0.31, 0.0113, 0.7911], ["O", 0.9477, 0.8335, 0.598], ["Sc", 0.083, 0.7028, 0.5559], ["Sc", 0.0827, 0.535, 0.8471], ["Tb", 0.3347, 0.6655, 0.7964], ["O", 0.9952, 0.1137, 0.6429], ["O", 0.9491, 0.9879, 0.3685], ["Sc", 0.0149, 0.5584, 0.099], ["Tb", 0.3615, 0.9058, 0.5782], ["O", 0.1086, 0.6917, 0.1553], ["O", 0.1868, 0.1884, 0.1017], ["O", 0.0625, 0.1174, 0.8962], ["O", 0.5879, 0.1166, 0.1256], ["Tb", 0.2977, 0.4615, 0.5877], ["O", 0.3604, 0.9605, 0.0472], ["Tb", 0.5413, 0.9318, 0.1574], ["Sc", 0.234, 0.0861, 0.9529], ["O", 0.5919, 0.4617, 0.2617], ["O", 0.1713, 0.6795, 0.9076], ["O", 0.2107, 0.7956, 0.6321], ["Tb", 0.7935, 0.3612, 0.2316], ["O", 0.4822, 0.2821, 0.8567], ["Tb", 0.0512, 0.3726, 0.4236], ["O", 0.849, 0.1514, 0.0431], ["Sc", 0.5757, 0.6904, 0.6073], ["O", 0.2251, 0.0346, 0.4507], ["O", 0.8532, 0.7595, 0.3905], ["Tb", 0.0641, 0.971, 0.547], ["O", 0.9851, 0.3736, 0.849], ["O", 0.786, 0.082, 0.8193], ["O", 0.3901, 0.3716, 0.1077], ["O", 0.8282, 0.8483, 0.8569], ["Sc", 0.4836, 0.664, 0.3448], ["O", 0.1525, 0.4311, 0.0148], ["O", 0.0933, 0.9484, 0.1177], ["O", 0.9215, 0.6105, 0.9212], ["Tb", 0.6567, 0.1828, 0.94], ["Tb", 0.2384, 0.788, 0.0575], ["O", 0.6625, 0.3433, 0.0664], ["Tb", 0.8031, 0.0779, 0.2279], ["O", 0.4416, 0.3173, 0.6078], ["Sc", 0.2283, 0.3447, 0.1724], ["O", 0.388, 0.5194, 0.4095], ["O", 0.8809, 0.6636, 0.1677], ["Sc", 0.7959, 0.8943, 0.4789], ["O", 0.6315, 0.5867, 0.4634], ["O", 0.4048, 0.742, 0.957], ["Tb", 0.8591, 0.7071, 0.7323], ["O", 0.6741, 0.35, 0.5569], ["O", 0.5373, 0.0603, 0.8221], ["O", 0.9315, 0.3484, 0.5931], ["O", 0.1107, 0.4662, 0.2484], ["O", 0.1233, 0.7709, 0.3916], ["O", 0.2631, 0.2332, 0.848], ["Sc", 0.3344, 0.3809, 0.9213], ["O", 0.7252, 0.0575, 0.5696], ["O", 0.1343, 0.5349, 0.4843], ["O", 0.9015, 0.4238, 0.0859], ["O", 0.6922, 0.2209, 0.3201], ["O", 0.7233, 0.5645, 0.7043], ["Tb", 0.9811, 0.8179, 0.2444], ["Tb", 0.756, 0.6359, 0.3103], ["Tb", 0.763, 0.7558, 0.0199], ["Tb", 0.8102, 0.2032, 0.6599], ["O", 0.0119, 0.5981, 0.6835], ["Sc", 0.5985, 0.1138, 0.4398], ["Tb", 0.5568, 0.4168, 0.7367], ["O", 0.8326, 0.9146, 0.1203], ["Sc", 0.5382, 0.4019, 0.4278], ["O", 0.662, 0.9773, 0.3467], ["Sc", 0.3178, 0.1938, 0.4649], ["O", 0.4469, 0.5097, 0.8959], ["O", 0.3599, 0.6796, 0.2024], ["Sc", 0.5441, 0.2807, 0.185], ["Tb", 0.1158, 0.0873, 0.2662], ["O", 0.4626, 0.7816, 0.4675], ["Tb", 0.6785, 0.9514, 0.7438], ["O", 0.4504, 0.0777, 0.5565], ["O", 0.2429, 0.4807, 0.774], ["O", 0.486, 0.8153, 0.7264], ["O", 0.9555, 0.2201, 0.2525], ["O", 0.8575, 0.4665, 0.3816], ["O", 0.2018, 0.2897, 0.5687], ["Tb", 0.0855, 0.2536, 0.7293], ["O", 0.6055, 0.8883, 0.9856], ["O", 0.1988, 0.2506, 0.3308], ["O", 0.4476, 0.5767, 0.6507], ["Tb", 0.2116, 0.6122, 0.3156], ["Tb", 0.0059, 0.265, 0.023], ["Sc", 0.408, 0.1677, 0.7429], ["O", 0.7264, 0.3193, 0.8073], ["Tb", 0.7915, 0.4623, 0.9165], ["O", 0.4637, 0.2498, 0.363], ["O", 0.5974, 0.7331, 0.2149], ["Tb", 0.9238, 0.9947, 0.9532]]}, "run_times": ["r²SCAN and HSE06 on the channel's crystal in our DFT code (8 atoms): 8 s on 16 vCPUs (Intel Xeon).", "melt, quench and vibrations of the glass with PET-MAD, 6 runs (100 atoms): 1,841 to 5,750 s each on 4 vCPUs (AMD EPYC).", "r²SCAN relaxation of the glass in our DFT code, 6 runs (100 atoms): 122 to 673 s each on 16 vCPUs (AMD EPYC, Intel Xeon).", "levels of the glass in our DFT code, once with HSE06 and twice with dielectric-dependent PBE0, 6 runs (100 atoms): 209 to 408 s each on 16 vCPUs (AMD EPYC, Intel Xeon).", "melt and quench of the insulator on the channel with PET-MAD, 10 runs (275 atoms): 703 to 1,773 s each on 16 vCPUs (AMD EPYC, Intel Xeon).", "r²SCAN relaxation of the stack in our DFT code, 10 runs (371 atoms): 225 to 680 s each on 16 vCPUs (AMD EPYC, Intel Xeon)."]}